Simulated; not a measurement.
{"formula": "RuOBrCl", "space_group": "Imm2", "property": "magnetic ground state among collinear orders", "method": {"name": "r²SCAN+rVV10", "program": "dft", "known_error": "On insulators without a U in our tests, it told rightly whether a magnet has a net moment or is an antiferromagnet in 124 of 135, missed measured ordered moments by 0.4 μB on average, and gave an order to 9 of 22 that really have none. Its competing phases and elements may have used any of our builds. Put on one zero, their energies agreed within 0.13 meV per atom in nine of ten, but about one magnetic run in fifty ended in another state."}, "notes": ["The moments are spins alone, and a site's is that within a sphere whose radius is about 0.4 of its atom's shortest bond. That holds only a third to three quarters of a 4d or 5d ion's spin.", "Without a U, the gap in r²SCAN+rVV10 of a compound with moments on an open d shell can be several times too narrow."], "caution": "Some of these results are doubtful; see the notes after them.", "structure": {"cell": {"a": 3.623, "b": 3.67, "c": 11.656}, "sites": [["Ru", "2a", 0, 0, 0], ["O", "2b", 0, 0.5, 0.001], ["Br", "2b", 0, 0.5, 0.3514], ["Cl", "2b", 0, 0.5, 0.6375]], "relaxed_in": "r²SCAN+rVV10", "starting_structure": "a calculated one from the Open Quantum Materials Database"}, "values": {"magnetic_order": "antiferromagnetic", "kind_of_order_is_decided_in_this_method": true, "net_moment_μB_per_formula_unit": 0.0, "site_moments_μB": {"Ru": [0.58, -0.58]}, "list_of_orders": [{"order": "spins opposed in all of the Ru–Ru pairs at 3.63 Å and all at 3.65 Å", "energy_meV_per_magnetic_atom": -47}, {"order": "the ground state's order (spins opposed in none of the Ru–Ru pairs at 3.63 Å and all at 3.65 Å)", "energy_meV_per_magnetic_atom": -43}, {"order": "spins opposed in half of the Ru–Ru pairs at 3.63 Å and all at 3.65 Å", "energy_meV_per_magnetic_atom": -43}, {"order": "no moments", "energy_meV_per_magnetic_atom": 0}]}, "ground_state": {"method": "r²SCAN+rVV10", "program": "dft", "energy_above_hull_meV_per_atom": 3}, "notes_on_the_results": {"notes": ["By their coarse meshes of k-points, the list's energies can be several meV off.", "Spins are parallel out to 3.62 Å, and opposed in all of the Ru–Ru pairs at 3.67 Å and in all at 5.16 Å. The spins form alternating (011) layers, 3.5 Å apart. The pairs that O bridges at over 140° are Ru–O–Ru at 3.67 Å (179°), all opposed.", "This is the lowest state found from nine collinear starts. The list's distances and energies, per Ru, are from rougher runs with fewer k-points, on the structure relaxed from parallel spins. With the two compared states relaxed and with the full k-points, this state lies 65 meV per Ru below the state without moments. The order that is lowest in the list ends 0.2 meV per Ru above this one. In the list, the state at 0 is a metal.", "The ground state leaves out spin–orbit coupling, which is strong on Ru, and can change or remove the moments, and with them the order and any gap."]}}